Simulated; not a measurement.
{"formula": "Mg2NF", "space_group": "I4_1/amd", "property": "point defect", "of": {"defect": "interstitial F"}, "method": {"name": "HSE06 supercell at one k-point, with the atoms held where r²SCAN left them after a search in PBEsol, and corrected for its size", "program": "VASP 6.6.1, with our DFT code for the band gap and the permittivities, and pydefect 0.10.1 for the correction", "known_error": "This sort of defect wasn't checked systematically, but donors' levels deeper than 0.1 eV were 0.3 eV from measured ones on average, and anion vacancies' 0.5 eV; it binds localised holes less deeply than our study in r²SCAN, by up to 2 eV in the widest gaps."}, "notes": ["Charges from +3 to −1 were calculated, in a supercell of 72 atoms whose images lie 10.1 Å apart. There, at one mean-value k-point, away from Γ, VASP relaxed 15 defect structures with PBEsol, and then, with r²SCAN, the best at each charge that the defect held. A relaxation stops, often at its first step in the second functional, once it is predicted to gain under 4 meV more in the first or 8 meV in the second, and that gain is counted. One that runs out of steps may have up to 50 meV left. The size correction (after Kumagai and Oba) uses a static permittivity of 9.0 to 12.5 by axis.", "The remaining notes are on the crystal's structure and ground state.", "The gap in r²SCAN is typically 20 to 30% too narrow, by our tests."], "caution": "Some of these results are doubtful; see the notes after them.", "structure": {"origin_choice": 2, "cell": {"a": 4.173, "c": 10.054}, "sites": [["Mg", "8e", 0, 0.25, 0.0874], ["N", "4a", 0, 0.75, 0.125], ["F", "4b", 0, 0.25, 0.375]], "relaxed_in": "r²SCAN", "starting_structure": "a calculated one from the Materials Project"}, "values": {"host_band_gap_eV": 3.6, "stable_charges": null, "transition_levels": [{"charges": "+2/-1", "above_valence_band_eV": null, "below_conduction_band_eV": null}]}, "ground_state": {"method": "r²SCAN", "program": "our DFT code", "energy_above_hull_meV_per_atom": 4, "magnetic_order": "none"}, "notes_on_the_results": {"notes": ["VASP then ran HSE06 on four of the defect's structures and on the perfect cell, with the atoms held. Those are the states that were stable in r²SCAN or might become so, and the hybrid hasn't tested any other charge. The valence-band top is the perfect cell's highest level, moved by r²SCAN's step from its k-point to the true top, and the gap of 3.6 eV is HSE06's by our DFT code.", "The study in r²SCAN has these doubts. The closed shell at a charge of +1 came out unstable beside a stable open one, from whose structure it wasn't started. So a lower form or spin of it may have been missed, and its energy and levels aren't settled. By this method a hole also traps itself in the perfect crystal, by 0.33 eV, so no more than the rest of its depth binds it to the defect. The hybrid ran only on its structures, so a level beside a charge of +1 isn't settled here either.", "As the Fermi level rises through the gap, the defect's charge seems to go from +2 to −1. (+2/−1) isn't settled: at a charge of 0, the study in r²SCAN, with self-interaction taken out, traps its hole, and the hybrid binds it less than that study does, and by under 0.6 eV if at all, on a structure from that study. Whatever that state's energy, the charges +1 and −1 cross 0.33 eV above the valence-band top and 3.27 eV below the conduction-band bottom, so the acceptor level is at least that deep. The charge of +2 may not be stable at all, since the state at a charge of 0 may lie lower.", "Counting from the valence-band top, the study from r²SCAN's energies, in the same gap, has (+2/0) unsettled at 0.64 eV; (0/−1) at 1.17 eV. That study's energy at a charge of 0 isn't plain r²SCAN's, whose self-interaction tends to spread a carrier. The trapped hole's energy is taken from its orbital, as calculated in the same structure without that carrier. Not all of that study's levels are settled.", "At a charge of −1, it has 4 Mg at 1.96 to 2.33 Å and 2 F at 2.27 to 2.34 Å, and 2 F atoms have moved 0.7 to 0.8 Å away from it. At a charge of +2, with one unpaired electron and 90% of the atoms' spin on two N, it has 5 Mg at 2.08 to 2.45 Å, and one N atom has moved 2.2 Å away from it.", "With self-interaction taken out, the study in r²SCAN traps a hole 1.17 eV from the valence-band top, at a charge of 0. Methods can differ by half an eV or more on such a carrier, even on one structure.", "These further numbers aren't settled. A state at a charge of 0 isn't counted, since a carrier is bound less than in r²SCAN with its self-interaction taken out. If it is counted, then by HSE06's own states, at +2, +1, 0 and −1, the metastable (0/−1) lies 0.60 eV above the valence-band top, and (+2/−1) lies 0.85 eV above the valence-band top.", "Each charge's spin was chosen at a k-point that splits degenerate levels, and in PBEsol unless another came close there, so a higher one may be the true one. Only its likeliest places were calculated, so a lower one may have been missed. At a charge of +2 it has pushed one N so far that it may have taken that atom's site, and left that atom as the interstitial. The two may then cost less apart. Only the nearest neighbours are listed, so longer bonds may be left out.", "HSE06 often makes so wide a gap too narrow, by a few tenths of an eV or, in the widest, by over 2 eV, so levels may lie further from one edge or both than is given, and one just inside the true gap may be missed."]}, "run_times": {"this_property": ["Our DFT code, r²SCAN single point (8 atoms, 128 k-points): 5 s on 4 vCPUs (AMD EPYC).", "Our DFT code, HSE06 single point with band energies (8 atoms, 147 k-points, bands at 2 k-points): 20 s on 16 vCPUs (AMD EPYC).", "Our DFT code, r²SCAN single point with band energies (8 atoms, 243 k-points, bands at 4 k-points): 4 s on 4 vCPUs (AMD EPYC).", "Our DFT code, r²SCAN DFPT Γ-point phonons, permittivity and Born charges with their ground state (8 atoms, 200 k-points, further k-points of its own for the field's response): 12 s on 16 vCPUs (AMD EPYC).", "pydefect, finite-size charge corrections, 30 runs: 2 to 5 s each on 4 vCPUs, summing to 74 s.", "Its runs, timed or not, include those on the perfect crystal, and the semilocal search for the defect's structures."]}}